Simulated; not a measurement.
{"material": "amorphous In₉Se₉₁", "family": "infrared chalcogenide glasses", "design": {"base": "Se", "second": "In", "second_percent": 9, "third": null, "third_percent": 0, "fourth": null, "fourth_percent": 0}, "nominal_atomic_percent": {"In": 9.0, "Se": 91.0}, "method": "One cell of this glass, which learned potentials quenched from the melt and DFT then relaxed. One cell's values scatter about the glass's. The melts were cooled under a load, which was chosen to bring six trial glasses near their measured densities. So fast a quench leaves more disorder than a real glass has, and the composition may really crystallise or unmix. VASP then calculated the cells in r²SCAN+rVV10 at one k-point, without spin. A cell counts as relaxed if no force is over 0.15 eV/Å. A learned potential proposes how the ions follow a strain or a field, and directions in which it slides are pinned. That can leave one cell's modulus a fifth too high. The moduli are Voigt's averages, an upper bound. Neighbours are counted within 0.4 Å of the sum of their covalent radii but not across four-membered rings, and their means are over the atoms. The mean bond length averages each kind of bond's median. The formation energy is from the elements' crystals and molecules, whose runs had their own cutoff and k-meshes, with no correction. The electrons' responses are plain r²SCAN's. The spectrum is of independent electrons on a finer mesh, with the empty bands raised by HSE06's shift. Tauc's line is fitted where α is 100,000 to 400,000 per cm. The index is at 1550 nm, from that spectrum alone. The index leaves out the defects' absorption, below the Tauc gap or under 0.25 eV in r²SCAN. A nearly gapless cell's index can be a fifth from the others'.", "check_against_measurements": {"summary": "Against measurements on chalcogenide films and glasses, this method's mean error, and its root-mean-square error in a change, were: density 3% low and 4% (32 cases, and 1 with no value); Young's modulus 14% low and 20% (32 cases); index 7% high and 11% (18 cases); dielectric constant κ 4% high and 24% (8 cases, and 2 with no value); Tauc gap 22% low and 29% (27 cases). Over amorphous materials of all sorts, they were 1% high and 2% for 50 bond lengths, and 1% high and 13% for 53 coordination numbers. Between like materials the Tauc gap did no better than predicting no change. There were too few cases to judge dielectric constant κ. No formation energy or thermal conductivity was compared.", "properties": {"density": {"bar": "met", "least_change_taken_as_resolved": "10%"}, "Young's modulus": {"bar": "missed, with an error in a change of 20%, against a bar of 13% and 44% for predicting no change", "least_change_taken_as_resolved": "22%"}, "refractive index": {"bar": "missed, with an error in a change of 11%, against a bar of 3.5% and 22% for predicting no change", "least_change_taken_as_resolved": "13%"}, "mean bond length": {"bar": "missed, with an error in a change of 2.7% among films, against a bar of 2% and 22% for predicting no change", "least_change_taken_as_resolved": "4%"}, "mean coordination number": {"bar": "missed, with an error in a change of 13% (15% among films), against a bar of 10% and 69% for predicting no change", "least_change_taken_as_resolved": "17%"}}, "failed": {"Tauc gap, between like materials": "an error in a change of 29%, against a bar of 9% and 24% for predicting no change"}}, "atoms_in_the_cell": {"In": 8, "Se": 89}, "density_g_per_cm3": 4.512, "youngs_modulus_gpa": 16.053, "mean_coordination": 2.289, "mean_bond_length_angstrom": 2.465, "formation_energy_ev_per_atom": -0.025, "bulk_modulus_gpa": 12.328, "shear_modulus_gpa": 6.256, "failures": [], "structure_from_the_learned_potential": {"cubic_cell_side_angstrom": 14.294, "positions_angstrom": {"In": [[8.635, 9.829, 13.328], [8.49, 6.768, 4.14], [5.756, 1.071, 9.742], [7.364, 9.293, 7.09], [10.775, 10.072, 3.771], [7.125, 13.306, 4.867], [5.489, 12.018, 13.79], [7.303, 10.027, 2.746]], "Se": [[1.542, 2.307, 4.475], [1.289, 1.486, 6.641], [0.958, 0.313, 11.777], [0.551, 13.064, 10.083], [14.24, 5.015, 1.053], [2.904, 6.485, 11.252], [6.288, 13.715, 1.336], [13.184, 1.439, 12.02], [5.665, 7.865, 8.434], [8.123, 5.593, 6.608], [10.646, 8.09, 5.588], [13.672, 3.752, 11.8], [10.881, 7.547, 11.043], [10.665, 12.856, 12.213], [13.075, 10.125, 2.438], [9.892, 3.215, 10.605], [6.543, 8.497, 4.721], [1.778, 3.857, 0.182], [4.554, 1.013, 1.721], [6.304, 9.664, 0.327], [8.278, 4.927, 10.682], [4.557, 9.478, 9.699], [4.437, 4.669, 6.54], [7.249, 12.003, 7.242], [3.388, 7.645, 4.404], [12.991, 4.763, 4.34], [11.698, 11.932, 5.566], [7.779, 10.329, 10.877], [0.751, 6.877, 7.659], [13.044, 13.102, 3.028], [9.474, 12.702, 7.814], [12.106, 4.958, 6.527], [5.201, 11.832, 3.651], [14.254, 9.236, 5.571], [11.744, 11.177, 10.994], [5.665, 1.083, 12.354], [10.876, 2.992, 6.807], [9.401, 8.389, 2.155], [8.923, 11.976, 3.178], [5.056, 12.838, 10.174], [2.523, 9.939, 8.616], [4.365, 4.594, 11.398], [1.543, 10.665, 4.336], [2.01, 12.989, 1.496], [10.93, 1.303, 1.806], [9.801, 12.002, 14.249], [9.027, 0.003, 9.461], [3.226, 11.804, 12.625], [9.884, 7.564, 13.131], [5.125, 0.815, 5.365], [7.766, 1.596, 8.247], [2.886, 2.863, 10.934], [10.324, 4.874, 1.419], [6.966, 12.469, 11.527], [3.519, 12.589, 6.836], [0.782, 8.529, 9.353], [12.436, 1.088, 3.54], [14.193, 8.501, 13.675], [4.121, 5.414, 4.302], [9.915, 4.54, 3.604], [3.147, 7.259, 0.578], [9.103, 0.816, 5.045], [6.735, 5.431, 2.416], [9.268, 6.668, 9.494], [13.298, 6.319, 13.628], [12.502, 9.904, 0.184], [3.66, 5.052, 1.039], [1.163, 4.883, 8.765], [6.618, 3.851, 6.272], [14.049, 11.29, 11.414], [14.128, 13.587, 0.956], [1.226, 7.578, 3.585], [1.038, 4.638, 4.543], [9.926, 9.099, 7.565], [8.81, 1.622, 2.923], [6.896, 2.769, 13.404], [4.11, 7.768, 12.767], [8.9, 1.563, 13.694], [13.54, 0.271, 6.629], [8.084, 5.442, 0.57], [1.547, 12.686, 5.343], [10.502, 3.074, 12.853], [4.584, 10.837, 5.77], [12.148, 1.453, 8.052], [5.541, 2.166, 3.502], [13.171, 10.789, 6.981], [13.259, 4.534, 9.662], [2.377, 10.964, 0.384], [3.584, 2.132, 8.821]]}}, "structure_relaxed_by_dft": {"cubic_cell_side_angstrom": 14.301, "positions_angstrom": {"In": [[8.698, 9.815, 13.408], [8.395, 6.829, 4.051], [5.788, 0.945, 9.779], [7.357, 9.09, 7.055], [10.73, 10.061, 3.705], [7.121, 13.388, 4.876], [5.656, 12.258, 13.795], [7.225, 10.119, 2.714]], "Se": [[1.547, 2.326, 4.492], [1.351, 1.451, 6.641], [1.036, 0.196, 11.709], [0.521, 12.951, 10.041], [14.206, 5.06, 1.159], [2.551, 6.375, 11.333], [6.45, 13.848, 1.431], [13.293, 1.355, 12.07], [5.769, 7.696, 8.568], [8.108, 5.684, 6.556], [10.663, 8.027, 5.449], [13.806, 3.675, 11.924], [11.018, 7.549, 10.968], [10.697, 12.945, 12.304], [13.056, 10.06, 2.481], [9.909, 2.941, 10.625], [6.426, 8.514, 4.661], [1.71, 3.794, 0.45], [4.695, 1.153, 1.721], [6.257, 9.799, 0.258], [8.433, 4.779, 10.53], [4.674, 9.322, 9.845], [4.434, 4.6, 6.511], [7.149, 11.811, 7.149], [3.277, 7.483, 4.657], [12.922, 4.756, 4.399], [11.626, 11.92, 5.744], [7.935, 10.355, 10.863], [0.622, 6.881, 7.699], [12.843, 13.119, 3.096], [9.486, 12.077, 7.94], [12.044, 4.994, 6.577], [5.19, 11.941, 3.66], [0.037, 9.379, 5.51], [11.672, 11.22, 11.044], [5.632, 1.103, 12.386], [10.903, 3.012, 7.002], [9.318, 8.459, 2.04], [8.927, 12.0, 3.253], [5.091, 12.701, 10.133], [2.678, 9.884, 8.713], [4.166, 4.622, 11.473], [1.687, 10.78, 4.24], [1.708, 13.688, 1.284], [11.048, 1.471, 1.8], [9.86, 12.028, 0.022], [9.311, 14.006, 9.281], [3.329, 12.042, 12.734], [9.96, 7.548, 13.01], [5.129, 0.872, 5.383], [7.841, 1.135, 8.161], [2.834, 2.81, 10.831], [10.288, 4.887, 1.428], [7.096, 12.491, 11.391], [3.467, 12.727, 6.852], [0.827, 8.569, 9.352], [12.456, 1.167, 3.614], [14.096, 8.512, 13.658], [4.111, 5.277, 4.281], [9.709, 4.419, 3.529], [2.773, 7.284, 0.586], [9.107, 0.911, 5.049], [6.731, 5.4, 2.318], [9.521, 6.488, 9.379], [13.354, 6.262, 13.6], [12.383, 9.846, 0.228], [3.655, 5.181, 0.923], [1.134, 4.877, 8.761], [6.674, 3.859, 6.331], [14.0, 11.214, 11.401], [13.728, 13.446, 0.924], [1.589, 7.632, 3.176], [0.955, 4.6, 4.649], [9.956, 8.997, 7.463], [8.904, 1.688, 2.906], [6.855, 2.849, 13.37], [3.67, 7.9, 12.626], [8.819, 1.618, 13.808], [13.557, 0.304, 6.704], [8.076, 5.515, 0.486], [1.591, 12.816, 5.212], [10.529, 2.969, 12.875], [4.573, 10.966, 5.814], [12.32, 1.568, 8.207], [5.651, 2.27, 3.556], [13.33, 10.826, 6.97], [13.301, 4.577, 9.847], [2.512, 11.577, 0.626], [3.768, 2.213, 8.757]]}}, "run_times": ["melt and quench on a learned NEP in LAMMPS, and an anneal on PET-MAD-S 1.6, 6 runs (97 to 104 atoms): 812 to 1,282 s each on 4 vCPUs (AMD EPYC, Intel Xeon).", "r²SCAN+rVV10 relaxation in VASP, 6 runs (97 to 104 atoms): 810 to 1,626 s each on 16 vCPUs (AMD EPYC, Intel Xeon).", "a step, with no result, 4 runs: 73 to 250 s each on 16 vCPUs (AMD EPYC, Intel Xeon).", "r²SCAN+rVV10 elastic constants in VASP, 6 runs (97 to 104 atoms): 890 to 1,780 s each on 16 vCPUs (AMD EPYC, Intel Xeon).", "HSE06 levels in VASP, 4 runs (98 to 104 atoms): 210 to 1,476 s each on 16 vCPUs (AMD EPYC, Intel Xeon).", "r²SCAN optical spectrum in VASP, 4 runs (98 to 104 atoms): 827 to 978 s each on 16 vCPUs (AMD EPYC)."]}